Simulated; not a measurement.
{"formula": "Co2SiO4", "space_group": "Pnma", "property": "sound speeds, the Debye temperature, and rough estimates of the thermal conductivity", "method": {"name": "Christoffel's equation for sound, starting from the crystal as relaxed in revTPSS", "program": "VASP 6.6.1", "in_general": "The elastic constants, from strained cells in the ground state's own method, give the speeds and the Debye temperature. Cahill's model gives the conductivity of a glass, and Slack's formula a rough one for the crystal, with no scattering calculated and the anharmonicity guessed from Poisson's ratio. In our test on 51 measured crystals, with r²SCAN's elastic constants, Slack's was typically off by a factor of 2.6, either way. The ground state's own program gives the stresses. Our own scripts fit the elastic constants to them, and apply the published formulas."}, "structure": {"cell": {"a": 10.23, "b": 5.961, "c": 4.815}, "sites": [["Co", "4a", 0, 0, 0], ["Co", "4c", 0.2257, 0.25, 0.4946], ["Si", "4c", 0.4054, 0.25, 0.9266], ["O", "4c", 0.0544, 0.25, 0.7132], ["O", "4c", 0.4071, 0.25, 0.2668], ["O", "8d", 0.1642, 0.5302, 0.2774]], "relaxed_in": "revTPSS", "starting_structure": "a measured one from the Crystallography Open Database"}, "values": {"longitudinal_sound_speed_of_a_polycrystal_in_km/s": null, "shear_sound_speed_of_a_polycrystal_in_km/s": null, "Debye_mean_of_the_sound_speeds_in_km/s": null, "highest_sound_speed_in_any_direction_in_km/s": null, "lowest_sound_speed_in_any_direction_in_km/s": null, "acoustic_impedance_of_a_polycrystal_in_MRayl": null, "Debye_temperature_from_the_elastic_constants_in_K": null, "least_lattice_thermal_conductivity_at_300_K_by_Cahill's_model_in_W/(m_K)": null, "lattice_thermal_conductivity_at_300_K_by_Slack's_formula_in_W/(m_K)": null}, "notes_on_the_results": {"notes": ["Sound, from the elastic constants by VASP's revTPSS: not settled, since a strained cell's calculation failed."]}, "run_times": {"this_calculation": ["The learned potential PET-OMat, finite-difference Hessian to precondition DFT's relaxation, 5 runs: from 9 s to 19 s (both of those: 28 atoms) on 4 vCPUs, summing to 76 s.", "VASP, revTPSS relaxation (56 atoms, 16 k-points, spin-polarised, 4 steps): 3.8 h on 32 vCPUs (AMD EPYC).", "VASP, revTPSS relaxation, 2 runs (28 atoms, 80 k-points, spin-polarised): 70 min (4 steps) and 2.0 h (5 steps) on 16 vCPUs (Intel Xeon).", "VASP, revTPSS single point, 3 runs (spin-polarised): from 28 min (28 atoms, 80 k-points) to 5.8 h (56 atoms, 40 k-points) on 16 vCPUs, summing to 9.9 h.", "VASP, revTPSS relaxation, unfinished (56 atoms, 40 k-points, spin-polarised): 5.0 h on 32 vCPUs (AMD EPYC).", "VASP, revTPSS relaxation in a fixed cell for the elastic constants, unfinished (28 atoms, 180 k-points, spin-polarised): 5.0 h on 32 vCPUs (Intel Xeon).", "Together these used 650 vCPU-hours."]}}